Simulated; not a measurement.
{"formula": "Cu2AgZn2", "space_group": "P4/mbm", "property": "electric field gradients and quadrupole couplings", "method": {"name": "r²SCAN", "program": "dft", "known_error": "In our tests on 74 crystals, 83 quadrupole couplings of various elements lay typically 10% from the measured ones, and within 25% four times in five, though small ones can be far off."}, "notes": ["The gradients are for atoms at rest. Vzz is the tensor's principal value of largest size. A coupling is the size of eQVzz/h, for the isotope's tabulated quadrupole moment Q (Stone, IAEA, INDC(NDS)-0833, 2021)."], "caution": "Some of these results are doubtful; see the notes after them.", "values": {"sites": {"Cu": {"Vzz_1e21_V_per_m2": -1.72, "asymmetry": 0.63, "Vzz_axis": "at right angles to c (towards a neighbouring Cu)", "isotope": "63Cu", "quadrupole_coupling_size_MHz": 9.17, "highest_NQR_line_MHz": 4.88}, "Ag": {"Vzz_1e21_V_per_m2": 2.64, "asymmetry": 0.0}, "Zn": {"Vzz_1e21_V_per_m2": 4.0, "asymmetry": 0.17, "isotope": "67Zn", "quadrupole_coupling_size_MHz": 11.8, "highest_NQR_line_MHz": 3.52}}}, "structure": {"cell": {"a": 7.067, "c": 2.742}, "sites": [["Cu", "4g", 0.1255, 0.6255, 0], ["Ag", "2a", 0, 0, 0], ["Zn", "4h", 0.3294, 0.8294, 0.5]], "relaxed_in": "r²SCAN", "starting_structure": "a calculated one from the Alexandria database"}, "ground_state": {"method": "r²SCAN", "program": "dft", "energy_above_hull_meV_per_atom": 58, "magnetic_order": "none"}, "notes_on_the_results": {"notes": ["At Cu, a coarser mesh of k-points changes the gradient by 6%.", "By Löwdin's projections, Cu's d orbitals hold 9.82 electrons, and dxy + dx²−y² − (dxz + dyz)/2 − dz² is +0.01, with z along the axis of Vzz. These counts move charge from anions to cations, so they compare only between sites with like neighbours, and to about 0.03 electron. A positive imbalance makes Vzz more positive, but uneven p orbitals, which aren't counted, often outweigh it.", "At Ag and Zn, a coarser mesh of k-points may change the gradient by up to a quarter, or by 0.04 × 10²¹ V/m² where it is small."]}, "run_times": {"this_property": ["r²SCAN single point with electric field gradients (10 atoms, 2,916 k-points): 24 s on 16 vCPUs (AMD EPYC).", "r²SCAN single point with electric field gradients (10 atoms, 1,372 k-points): 44 s on 4 vCPUs (AMD EPYC).", "r²SCAN single point (10 atoms, 600 k-points): 26 s on 4 vCPUs (AMD EPYC).", "Together these used 11 vCPU-minutes."]}}